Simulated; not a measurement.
{"formula": "TiIr", "space_group": "Amm2", "property": "plasma frequency and Fermi velocity", "method": {"name": "r²SCAN", "program": "The DFT code and BoltzTraP2 26.3.1", "known_error": "In our tests on 28 metals, its plasma frequencies missed the measured ones by 13% in the median and were mostly too high, most of all in the magnets Fe and FeSn, at 1.7 and 2.6 times the measured."}, "notes": ["BoltzTraP2 interpolated the bands from 374 irreducible k-points. The sums over the Fermi surface are at 300 K, without spin–orbit coupling. The plasma frequency is Drude's, unscreened. All electrons are taken to have one mean free path λ, which isn't calculated. Correlations that make electrons heavier are left out."], "caution": "The crystal's structure or ground state is in some doubt; see the notes after the results.", "values": {"plasma_frequency_eV": 3.85, "rms_fermi_velocity_1e5_m_per_s": 3.12, "resistivity_times_mean_free_path_1e-16_ohm_m2": 11.5, "lowest_plasma_frequency_eV": 3.26, "highest_plasma_frequency_eV": 4.23, "resistivity_times_mean_free_path_along_best_axis_1e-16_ohm_m2": 10.1, "resistivity_times_mean_free_path_along_worst_axis_1e-16_ohm_m2": 15.1}, "structure": {"cell": {"a": 2.904, "b": 13.363, "c": 4.621}, "sites": [["Ti", "2a", 0, 0, 0], ["Ti", "4d", 0, 0.1623, 0.4233], ["Ir", "2b", 0.5, 0, 0.5352], ["Ir", "4e", 0.5, 0.1728, 0.9205]], "relaxed_in": "r²SCAN", "starting_structure": "a calculated one from the Alexandria database"}, "ground_state": {"method": "r²SCAN", "program": "dft", "energy_above_hull_meV_per_atom": 33, "magnetic_order": "none"}, "notes_on_the_results": {"notes": ["The plasma frequency is 4.23 eV along a, 3.98 along c and 3.26 along b, with a root mean square of 3.85. On their own k-mesh, these sums have 0.87 states per eV and atom at the Fermi level.", "The resistivity times λ is 10.1 × 10⁻¹⁶ Ω m² along c, 10.4 along a and 15.1 along b, with a harmonic mean of 11.5.", "The remaining notes are on the crystal's structure and ground state.", "The crystal lies 33 meV per atom above another structure of this formula, one from OQMD in space group Cmmm.", "Another structure of this formula, a measured one (COD 1523519) in space group P4/mmm, lies 9 meV per atom below the crystal."]}, "run_times": {"this_property": ["r²SCAN single point with band energies, 2 runs (6 atoms, 480 k-points): 21 s (bands at 154 k-points) and 43 s (bands at 320 k-points) on 4 vCPUs (Intel Xeon).", "r²SCAN single point with band energies (6 atoms, 480 k-points, bands at 374 k-points): 17 s on 16 vCPUs (Intel Xeon).", "BoltzTraP2, band interpolation and Boltzmann transport, 2 runs (6 atoms, 7 bands): 3 s (154 irreducible k-points) and 3 s (374 irreducible k-points) on 4 vCPUs (AMD EPYC).", "Together these used 9.2 vCPU-minutes."]}}